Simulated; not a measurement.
{"formula": "C13H12Cl2FeN3O3", "space_group": "P-1", "property": "magnetic ground state among collinear orders", "method": {"name": "r²SCAN+rVV10", "program": "dft", "known_error": "On insulators without a U in our tests, it told rightly whether a magnet has a net moment or is an antiferromagnet in 124 of 135, missed measured ordered moments by 0.4 μB on average, and gave an order to 9 of 22 that really have none. Its competing phases and elements may have used any of our builds. Put on one zero, their energies agreed within 0.13 meV per atom in nine of ten, but about one magnetic run in fifty ended in another state."}, "notes": ["The moments are spins alone, and a site's is that within a sphere whose radius is about 0.4 of its atom's shortest bond.", "A label such as N1 counts that element's sites, in the structure's order.", "Without a U, the gap in r²SCAN+rVV10 of a compound with moments on an open d shell can be several times too narrow."], "caution": "Some of these results are doubtful; see the notes after them.", "values": {"magnetic_order": "antiferromagnetic", "kind_of_order_is_decided_in_this_method": true, "net_moment_μB_per_formula_unit": 0.0, "site_moments_μB": {"N1": [0.05, -0.05], "N2": [0.07, -0.07], "N3": [0.06, -0.06], "Fe": [3.88, -3.88], "O3": [0.03, -0.03], "Cl1": [0.16, -0.16], "Cl2": [0.14, -0.14]}, "list_of_orders": [{"order": "the ground state's order (spins opposed in all of the Fe–Fe pairs at 5.93 Å, all at 7.34 Å and all at 8.02 Å)", "energy_meV_per_magnetic_atom": -1.2}, {"order": "spins opposed in all of the Fe–Fe pairs at 5.93 Å, none at 7.34 Å and all at 8.02 Å", "energy_meV_per_magnetic_atom": -1.1}, {"order": "spins opposed in all of the Fe–Fe pairs at 5.93 Å, half at 7.34 Å and none at 8.02 Å", "energy_meV_per_magnetic_atom": -1.1}, {"order": "spins opposed in all of the Fe–Fe pairs at 5.93 Å, all at 7.34 Å and none at 8.02 Å", "energy_meV_per_magnetic_atom": -0.9}, {"order": "parallel spins", "energy_meV_per_magnetic_atom": 0}]}, "structure": {"cell": {"a": 8.276, "b": 8.377, "c": 11.613, "alpha": 101.52, "beta": 96.61, "gamma": 111.78}, "sites": [["N", "2i", 0.1258, 0.027, 0.3088], ["N", "2i", 0.2702, 0.8347, 0.3967], ["N", "2i", 0.2825, 0.6155, 0.207], ["H", "2i", 0.0017, 0.069, 0.1604], ["H", "2i", 0.0494, 0.6775, 0.7204], ["H", "2i", 0.0592, 0.4161, 0.5048], ["H", "2i", 0.2058, 0.2489, 0.5977], ["H", "2i", 0.2173, 0.5216, 0.0221], ["H", "2i", 0.3554, 0.304, 0.0182], ["H", "2i", 0.3758, 0.1186, 0.8213], ["H", "2i", 0.3432, 0.912, 0.8553], ["H", "2i", 0.5218, 0.0254, 0.3128], ["H", "2i", 0.4705, 0.8916, 0.0615], ["H", "2i", 0.5021, 0.2849, 0.2145], ["H", "2i", 0.4977, 0.4804, 0.404], ["Fe", "2i", 0.1692, 0.805, 0.2167], ["C", "2i", 0.0163, 0.2546, 0.3246], ["C", "2i", 0.0439, 0.1136, 0.2574], ["C", "2i", 0.0766, 0.3065, 0.4484], ["C", "2i", 0.1604, 0.2157, 0.5015], ["C", "2i", 0.1819, 0.076, 0.4285], ["C", "2i", 0.2664, 0.9699, 0.4814], ["C", "2i", 0.2824, 0.5097, 0.1045], ["C", "2i", 0.3469, 0.7234, 0.4237], ["C", "2i", 0.358, 0.6046, 0.3125], ["C", "2i", 0.3608, 0.389, 0.1034], ["C", "2i", 0.4429, 0.0385, 0.8504], ["C", "2i", 0.4397, 0.4882, 0.3181], ["C", "2i", 0.4419, 0.3791, 0.2116], ["O", "2i", 0.3233, 0.0125, 0.5906], ["O", "2i", 0.4019, 0.7146, 0.5238], ["O", "2i", 0.4488, 0.9928, 0.2317], ["Cl", "2i", 0.1094, 0.3995, 0.7882], ["Cl", "2i", 0.1231, 0.8299, 0.0272]], "relaxed_in": "r²SCAN+rVV10", "starting_structure": "a measured one from the Crystallography Open Database"}, "ground_state": {"method": "r²SCAN+rVV10", "program": "dft", "energy_above_hull_meV_per_atom": 240}, "notes_on_the_results": {"notes": ["By their coarse meshes of k-points, the list's energies can be several meV off.", "Spins are opposed in all of the Fe–Fe pairs at 5.93 Å and in all at 7.34 Å. The spins form alternating (001) layers, 4.8 to 6.3 Å apart.", "This is the lowest state found from 17 collinear starts. The list's distances and energies, per Fe, are from rougher runs with fewer k-points, on the structure relaxed from parallel spins. With the full k-points, and relaxed only where that promised a gain, this state lies 1.2 meV per Fe below parallel spins. Relaxing this order promised next to no gain, so its structure is the one to which the parallel start relaxed. The list leaves out further states, from −0.9 up."]}}